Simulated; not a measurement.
{"material": "amorphous SiO₂/largely crystalline HfO₂ with an oxide layer of 50% Ce and 50% Sr", "family": "dipole layers between amorphous silica and largely crystalline hafnia", "design": {"dopant": "Sr", "codopant": "Ce", "share": 50}, "added_cations_1e14_per_cm2": {"Ce": 3.63, "Sr": 3.63}, "method": "Learned potentials made this structure. NEP89 quenched the two films, and PET-MAD relaxed them, and then, with every mass set to 25 u, melted the middle of the stack at 5000 K, held it at 3200 K for 4.5 ps, cooled it to 1400 K in 9 ps and then to 100 K, and relaxed it. r²SCAN at 500 eV (PAW, Γ point, dipole correction) then relaxed it for up to 12 steps, towards 0.12 eV/Å. Atoms tagged 0 stayed where the potentials put them, and those tagged 2 moved as one body. The undoped stacks' and crystalline oxides' values were calculated beforehand in the DFT code, with the same PAW files. A threshold shift is the vacuum step of a blank, which is the same stack with a layer of HfO₂, less this stack's.", "check_against_measurements": "This method missed its check: for six elements, differences between mean shifts were 0.32 V off, where 0.25 was allowed and predicting no change gives 0.44. That supports a large change's direction, and not its size. The other quantities are unchecked. No measured shift was compared for Ce. Measured with Sr alone, in other stacks: the most negative of five caps of unknown dose (Kirsch et al., Applied Physics Letters, 2008), whose shifts were 0.25 to 0.6 V in size (Sivasubramani et al., VLSI Symposium 2007).", "limits": "There is no silicon channel, gate metal or fixed charge, and the layer was put at the interface by hand. The potentials have no explicit long-range electrostatics. PET-MAD's energies favour large dipoles more than r²SCAN's do, so it probably exaggerates differences between layers. The slab's free faces can set its gap. The melt's height is fixed by an assumed volume for each oxide, which the added thickness mostly repeats.", "note": "This is one small glass. Its step scatters from glass to glass by 0.6 to 1.2 V, depending on the layer, so only the mean of many is a prediction. A state's shares are as the DFT code divides it among the atoms, and another division would give other shares.", "zero_of_the_shifts": "The blank only adds HfO₂ to HfO₂, which should shift nothing, yet its vacuum step lies 0.26 ± 0.05 V from that of the stack with no layer, for an unknown cause. So the zero of these shifts is unsure by about that much, and those from the blank were mostly more negative than the measured ones.", "threshold_shift_of_all_cells_V": {"mean": -0.709, "standard_error": 0.071, "cells": 123, "mean_from_the_stack_with_no_layer": -0.44}, "r2SCAN": {"vacuum_step_hafnia_less_silica_eV": -0.397, "slab_gap_eV": 1.163, "highest_filled_state_shares": {"Si": 0.0, "O": 0.96, "Hf": 0.04, "Ce": 0.0, "Sr": 0.0}, "lowest_empty_state_shares": {"Si": 0.0, "O": 0.05, "Hf": 0.0, "Ce": 0.95, "Sr": 0.0}, "threshold_shift_V": -0.851, "largest_force_left_eV_per_angstrom": 0.104, "dopants": {"Ce": {"effective_coordination_number": 3.9, "oxygen_bond_angstrom": 2.154, "share_of_its_oxygens_on_Si": 0.44, "share_of_its_oxygens_on_Hf": 0.61}, "Sr": {"effective_coordination_number": 5.58, "oxygen_bond_angstrom": 2.571, "share_of_its_oxygens_on_Si": 0.68, "share_of_its_oxygens_on_Hf": 0.64}}, "Si_O_Si_bridges": 37, "oxygens_on_one_Si": 22, "O_O_bonds": 0}, "structure_from_the_learned_potentials": {"cell_angstrom": [10.5, 10.5, 29.0], "elements": "Si O O O O O O Si O Si O O Si O Si Si O O O O O O O Si O Si Si Si O Si O O Si O Si O O O Si Si O O O O O O Si Si O O O O O O Si Si O O O O O Si Si O O O O Si O Si O Si Hf O O Hf O O Hf Hf Hf O O Hf O O Hf O O O O O O Hf Hf O O Hf O O O O O O O O Hf O O Hf O O Hf Hf O O Hf O O O O O O Hf O Hf O O O Hf O O O Hf Hf Hf Hf O O O O O Hf Hf Ce O O Sr O Ce O O O Sr O O Ce O O O O Sr Ce Sr", "tags": "11101010101011101001100101010110001111101001011000011100110100110100000121111222111222112121221211121112111222122122121122212111121221212121222211111111111111111111", "positions_angstrom": [[6.656, 8.313, 16.895], [2.546, 9.669, 11.742], [0.622, 0.651, 13.73], [4.388, 4.452, 5.964], [8.991, 7.162, 11.527], [7.135, 4.186, 5.897], [2.279, 2.285, 12.281], [8.097, 5.47, 6.272], [7.455, 2.023, 12.177], [2.338, 1.19, 5.708], [6.429, 1.442, 9.7], [5.652, 2.505, 7.341], [4.542, 7.534, 9.305], [7.284, 6.573, 9.748], [9.037, 1.584, 16.181], [0.326, 8.301, 8.333], [7.533, 9.102, 10.422], [5.387, 7.601, 7.941], [7.51, 8.94, 6.875], [5.732, 10.458, 11.737], [0.072, 1.334, 11.127], [2.685, 3.723, 7.676], [7.8, 0.941, 7.465], [1.133, 7.191, 15.322], [9.202, 10.196, 5.319], [6.181, 1.477, 11.321], [0.176, 9.542, 5.651], [0.738, 1.728, 12.572], [9.549, 5.746, 5.571], [3.41, 2.807, 11.245], [8.259, 1.959, 17.627], [5.148, 8.707, 5.68], [6.307, 1.23, 8.113], [0.181, 9.492, 7.265], [2.388, 8.62, 10.614], [3.456, 4.446, 11.244], [9.314, 8.045, 8.892], [3.669, 6.137, 9.324], [7.366, 5.13, 8.993], [5.132, 10.328, 5.936], [9.73, 8.72, 18.882], [1.743, 5.409, 5.736], [5.978, 4.854, 8.178], [0.708, 2.622, 8.846], [0.517, 6.892, 7.543], [3.185, 2.161, 9.738], [2.594, 5.613, 10.467], [0.481, 6.482, 5.969], [0.49, 7.967, 5.183], [2.345, 2.781, 5.25], [3.814, 0.568, 5.39], [5.31, 7.795, 10.786], [3.49, 8.738, 9.39], [8.37, 4.899, 13.268], [2.765, 4.144, 6.106], [6.256, 7.944, 6.611], [7.852, 4.091, 10.11], [2.352, 7.043, 11.281], [8.501, 5.274, 7.848], [4.903, 2.394, 11.697], [6.557, 0.323, 5.273], [7.849, 10.387, 6.204], [6.288, 8.97, 11.47], [1.064, 8.677, 9.678], [1.267, 0.123, 5.079], [0.631, 8.01, 14.028], [5.297, 0.058, 7.562], [2.272, 2.344, 8.421], [1.971, 1.234, 7.292], [5.749, 4.013, 6.787], [7.004, 6.656, 5.992], [8.411, 7.751, 10.146], [10.025, 2.213, 23.486], [5.421, 0.714, 19.42], [7.774, 0.184, 20.245], [0.882, 5.556, 19.749], [0.021, 3.749, 18.484], [3.627, 3.961, 23.913], [2.184, 7.46, 22.391], [4.775, 5.71, 23.479], [8.33, 2.939, 13.781], [3.479, 2.152, 18.326], [0.229, 0.605, 19.207], [10.023, 5.712, 23.495], [6.025, 5.711, 21.894], [6.067, 0.46, 23.86], [4.188, 1.94, 20.157], [0.116, 7.395, 16.562], [8.875, 7.463, 23.921], [5.698, 5.802, 13.912], [8.878, 0.469, 23.921], [4.473, 8.597, 19.111], [8.876, 3.96, 23.916], [4.774, 9.207, 23.485], [8.934, 0.076, 18.672], [0.774, 9.205, 21.909], [2.629, 7.646, 15.72], [0.427, 4.447, 16.534], [7.951, 8.17, 15.938], [0.818, 3.963, 23.859], [1.746, 7.398, 20.153], [7.509, 4.201, 20.271], [6.652, 4.401, 17.975], [3.302, 9.209, 22.097], [4.383, 6.028, 18.324], [8.131, 1.094, 14.929], [3.318, 4.211, 18.127], [8.554, 2.213, 22.097], [0.818, 0.462, 23.859], [7.44, 7.462, 22.388], [4.724, 3.896, 19.771], [3.626, 7.46, 23.912], [10.026, 9.211, 23.496], [3.505, 7.766, 17.606], [8.553, 9.214, 22.11], [3.299, 5.71, 22.096], [8.557, 4.0, 18.579], [0.781, 2.211, 21.904], [8.926, 5.195, 16.857], [7.036, 9.578, 17.888], [0.773, 5.715, 21.908], [3.305, 2.209, 22.103], [6.068, 3.967, 23.86], [6.021, 5.57, 19.637], [3.627, 0.458, 23.916], [6.104, 9.321, 19.818], [2.572, 0.419, 20.329], [2.099, 9.258, 17.978], [6.898, 3.387, 15.126], [7.441, 0.463, 22.393], [2.168, 4.113, 20.174], [8.552, 5.713, 22.106], [6.066, 7.457, 23.855], [9.052, 7.156, 17.68], [7.438, 3.963, 22.388], [1.218, 9.401, 19.746], [4.774, 2.21, 23.492], [9.426, 5.927, 19.266], [6.028, 2.217, 21.909], [6.903, 7.42, 20.28], [0.817, 7.462, 23.869], [6.028, 9.206, 21.902], [2.189, 3.96, 22.387], [2.19, 0.459, 22.389], [6.158, 5.162, 15.989], [9.959, 0.347, 16.655], [6.804, 8.291, 12.834], [0.244, 5.92, 12.621], [1.787, 5.644, 17.855], [6.873, 6.058, 12.35], [1.92, 3.19, 16.67], [10.279, 3.107, 12.801], [1.096, 4.971, 10.378], [5.498, 1.684, 16.81], [6.92, 6.932, 17.783], [4.487, 4.005, 16.485], [9.954, 3.179, 10.308], [3.3, 0.565, 16.013], [1.023, 5.588, 14.965], [5.132, 8.273, 16.404], [9.753, 2.926, 15.58], [9.116, 9.403, 14.074], [1.834, 1.034, 17.236], [2.643, 9.67, 14.015]]}, "structure_after_r2SCAN": {"cell_angstrom": [10.5, 10.5, 29.0], "elements": "Si O O O O O O Si O Si O O Si O Si Si O O O O O O O Si O Si Si Si O Si O O Si O Si O O O Si Si O O O O O O Si Si O O O O O O Si Si O O O O O Si Si O O O O Si O Si O Si Hf O O Hf O O Hf Hf Hf O O Hf O O Hf O O O O O O Hf Hf O O Hf O O O O O O O O Hf O O Hf O O Hf Hf O O Hf O O O O O O Hf O Hf O O O Hf O O O Hf Hf Hf Hf O O O O O Hf Hf Ce O O Sr O Ce O O O Sr O O Ce O O O O Sr Ce Sr", "tags": "11101010101011101001100101010110001111101001011000011100110100110100000121111222111222112121221211121112111222122122121122212111121221212121222211111111111111111111", "positions_angstrom": [[6.553, 8.215, 16.758], [2.603, 9.639, 11.706], [0.549, 0.566, 13.648], [4.388, 4.452, 5.964], [8.95, 7.184, 11.505], [7.135, 4.186, 5.897], [2.223, 2.22, 12.235], [8.097, 5.47, 6.272], [7.411, 1.996, 12.14], [2.338, 1.19, 5.708], [6.409, 1.452, 9.692], [5.652, 2.505, 7.341], [4.501, 7.498, 9.271], [7.268, 6.573, 9.723], [8.985, 1.49, 16.088], [0.326, 8.301, 8.333], [7.481, 9.1, 10.378], [5.387, 7.601, 7.941], [7.51, 8.94, 6.875], [5.671, 10.444, 11.686], [0.033, 1.254, 11.048], [2.685, 3.723, 7.676], [7.8, 0.941, 7.465], [1.04, 7.089, 15.236], [9.202, 10.196, 5.319], [6.132, 1.463, 11.306], [0.176, 9.542, 5.651], [0.686, 1.649, 12.505], [9.549, 5.746, 5.571], [3.366, 2.773, 11.237], [8.187, 1.861, 17.517], [5.148, 8.707, 5.68], [6.307, 1.23, 8.113], [0.181, 9.492, 7.265], [2.368, 8.59, 10.591], [3.38, 4.408, 11.238], [9.3, 8.039, 8.87], [3.668, 6.079, 9.306], [7.366, 5.13, 8.986], [5.132, 10.328, 5.936], [9.633, 8.616, 18.77], [1.743, 5.409, 5.736], [5.978, 4.854, 8.178], [0.707, 2.63, 8.828], [0.517, 6.892, 7.543], [3.18, 2.135, 9.727], [2.557, 5.578, 10.429], [0.481, 6.482, 5.969], [0.49, 7.967, 5.183], [2.345, 2.781, 5.25], [3.814, 0.568, 5.39], [5.262, 7.789, 10.74], [3.417, 8.673, 9.315], [8.343, 4.872, 13.196], [2.765, 4.144, 6.106], [6.256, 7.944, 6.611], [7.84, 4.087, 10.101], [2.327, 7.011, 11.236], [8.501, 5.274, 7.848], [4.862, 2.384, 11.697], [6.557, 0.323, 5.273], [7.849, 10.387, 6.204], [6.232, 8.962, 11.42], [1.014, 8.684, 9.704], [1.267, 0.123, 5.079], [0.552, 7.919, 13.941], [5.297, 0.058, 7.562], [2.272, 2.344, 8.421], [1.971, 1.234, 7.292], [5.749, 4.013, 6.787], [7.004, 6.656, 5.992], [8.381, 7.762, 10.116], [9.909, 2.076, 23.388], [5.315, 0.578, 19.337], [7.68, 0.049, 20.139], [0.754, 5.435, 19.673], [-0.083, 3.673, 18.42], [3.511, 3.825, 23.814], [2.068, 7.323, 22.292], [4.659, 5.573, 23.38], [8.26, 2.914, 13.758], [3.406, 2.04, 18.252], [0.117, 0.491, 19.13], [9.907, 5.575, 23.396], [5.909, 5.574, 21.796], [5.951, 0.323, 23.762], [4.094, 1.807, 20.088], [0.014, 7.288, 16.464], [8.759, 7.326, 23.823], [5.623, 5.782, 13.819], [8.762, 0.332, 23.822], [4.384, 8.467, 19.002], [8.76, 3.824, 23.818], [4.658, 9.071, 23.386], [8.833, -0.03, 18.573], [0.658, 9.068, 21.811], [2.536, 7.541, 15.629], [0.353, 4.377, 16.473], [7.843, 8.091, 15.789], [0.702, 3.827, 23.761], [1.643, 7.268, 20.053], [7.411, 4.079, 20.169], [6.547, 4.295, 17.878], [3.186, 9.072, 21.998], [4.309, 5.893, 18.199], [8.064, 1.03, 14.837], [3.204, 4.1, 18.082], [8.438, 2.076, 21.999], [0.702, 0.325, 23.761], [7.324, 7.325, 22.289], [4.626, 3.774, 19.697], [3.51, 7.323, 23.813], [9.91, 9.075, 23.398], [3.391, 7.639, 17.534], [8.437, 9.077, 22.012], [3.183, 5.574, 21.997], [8.447, 3.897, 18.478], [0.665, 2.074, 21.805], [8.855, 5.093, 16.764], [6.936, 9.466, 17.77], [0.657, 5.578, 21.809], [3.189, 2.072, 22.004], [5.952, 3.83, 23.761], [5.908, 5.43, 19.57], [3.511, 0.321, 23.817], [6.016, 9.184, 19.72], [2.467, 0.282, 20.215], [1.985, 9.13, 17.897], [6.802, 3.36, 15.01], [7.325, 0.326, 22.294], [2.064, 3.998, 20.059], [8.436, 5.576, 22.008], [5.95, 7.32, 23.757], [8.939, 7.054, 17.582], [7.322, 3.827, 22.289], [1.084, 9.258, 19.663], [4.658, 2.074, 23.393], [9.305, 5.842, 19.162], [5.912, 2.08, 21.81], [6.797, 7.284, 20.163], [0.701, 7.326, 23.77], [5.912, 9.07, 21.804], [2.073, 3.823, 22.288], [2.074, 0.322, 22.29], [5.958, 5.093, 15.938], [9.915, 0.261, 16.553], [6.741, 8.287, 12.785], [0.185, 5.867, 12.553], [1.696, 5.56, 17.779], [6.847, 6.071, 12.33], [1.8, 3.078, 16.648], [10.238, 3.036, 12.701], [1.058, 4.951, 10.316], [5.404, 1.567, 16.749], [6.83, 6.827, 17.629], [4.37, 3.857, 16.418], [9.926, 3.126, 10.293], [3.224, 0.455, 15.96], [0.948, 5.486, 14.871], [5.019, 8.145, 16.299], [9.688, 2.844, 15.493], [9.045, 9.339, 13.99], [1.762, 0.91, 17.224], [2.554, 9.564, 13.999]]}, "run_times": ["melt and quench of 2 cells with the learned potential PET-MAD, 64 runs (164 atoms): 2,319 to 6,924 s each on 4 vCPUs (AMD EPYC, Intel Xeon).", "r²SCAN relaxation, 128 runs (164 atoms): 512 to 8,379 s each on 16 vCPUs (AMD EPYC, Intel Xeon).", "HSE06 single point, 4 runs (164 atoms): 915 to 1,430 s each on 16 vCPUs (Intel Xeon)."]}